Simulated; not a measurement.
{"formula": "Cs3OsN3", "space_group": "P6_3/m", "property": "relaxed structure and formation energy", "method": {"name": "r²SCAN+rVV10", "program": "dft"}, "notes": ["A learned potential took the relaxation's first steps, and DFT finished it. No distortion of lower symmetry was looked for, except any that an order of spins or orbitals brings, so the crystal may be unstable against one.", "The values with spin–orbit coupling rest on a further run, with no atom moved. All the others leave it out.", "The hull is built from a list of measured and predicted phases of these elements, in the same method. Most of those were relaxed by a learned potential and then loosely by DFT, which in a few left the potential's cell as it was.", "In our tests the cohesive energies of 22 transition metals missed by 0.4 eV per atom on average, and a compound carries its elements' errors in proportion.", "The formation energy is relative to bcc Cs, hcp Os and N₂ molecules.", "Our list of phases has no other structure of this formula, so none was compared.", "The gap in r²SCAN+rVV10 is typically 20 to 30% too narrow, by our tests."], "values": {"formation_energy_eV_per_atom": -0.296, "energy_above_hull_meV_per_atom": 0, "cohesive_energy_eV_per_atom": 3.91, "band_gap_eV": 2.35, "gap_is_direct": true, "least_direct_gap_eV": 2.35, "density_g_per_cm3": 5.14, "volume_Å3_per_atom": 29.13, "magnetic_order": "none", "formation_energy_with_spin_orbit_eV_per_atom": -0.296, "band_gap_with_spin_orbit_eV": 2.33, "least_direct_gap_with_spin_orbit_eV": 2.33, "dimensions_of_bonding": 3, "is_polar": false, "nearest_neighbours_Å": {"Os–N": 1.76, "Cs–N": 3.15}, "neighbours": {"Cs": "5 N at 3.15 to 3.32 Å", "Os": "3 N at 1.76 Å [OsN₃ trigonal plane]", "N": "1 Os at 1.76 Å and 5 Cs at 3.15 to 3.32 Å"}, "shortest_distances_of_other_pairs_Å": {"Cs–Os": 3.71}, "lowest_mixture_of_other_formulas": [{"formula": "Cs4OsN4", "space_group": "P4_2/n", "share_of_atoms": 0.964, "formation_energy_eV_per_atom": -0.265, "structure_is_from": "Alexandria"}, {"formula": "Os", "share_of_atoms": 0.036}], "energy_above_that_mixture_meV_per_atom": -41}, "structure": {"cell": {"a": 8.728, "c": 6.183}, "sites": [["Cs", "6h", 0.37, 0.1089, 0.25], ["Os", "2c", "1/3", "2/3", 0.25], ["N", "6h", 0.1461, 0.6924, 0.25]], "relaxed_in": "r²SCAN+rVV10", "before_relaxation": {"source": "a calculated one, made by putting other elements into a structure from the Materials Project or the Crystallography Open Database and relaxing it with the learned potential PET-OMat", "space_group": "P6_3/m", "cell": {"a": 9.089, "c": 6.217}, "sites": [["Cs", "6h", 0.3763, 0.0967, 0.25], ["Os", "2c", "1/3", "2/3", 0.25], ["N", "6h", 0.151, 0.6907, 0.25]]}}, "notes_on_the_results": {"notes": ["The relaxed crystal is itself among the listed phases, one built by analogy with a form of Ba₃OsN₃.", "No moments survive from a start with parallel spins.", "The band gap is direct, at Γ."], "on_the_method": {"known_error": "On compounds with a large volume per atom in our tests, it missed measured formation enthalpies by 0.06 eV per atom and volumes by 1.7% on average. Its competing phases and elements may have used any of our builds. Put on one zero, their energies agreed within 0.13 meV per atom in nine of ten, but about one magnetic run in fifty ended in another state."}}, "run_times": {"relaxation_and_ground_state": ["The learned potential PET-MAD, first guess at the structure, which DFT may not use (14 atoms): 10 s on 4 vCPUs (AMD EPYC).", "r²SCAN+rVV10 single point, 2 runs (14 atoms, 36 k-points): 16 s and 26 s (spin-polarised) on 4 vCPUs (Intel Xeon).", "r²SCAN+rVV10 single point (14 atoms, 150 k-points): 4 s on 16 vCPUs (AMD EPYC).", "r²SCAN+rVV10 relaxation (14 atoms, 36 k-points, 5 steps): 9 s on 16 vCPUs (Intel Xeon).", "r²SCAN+rVV10 single point with band energies (14 atoms, 36 k-points, bands at 52 k-points): 13 s on 16 vCPUs (Intel Xeon).", "r²SCAN+rVV10 single point with band energies (14 atoms, 36 k-points, bands at 3 k-points): 17 s on 4 vCPUs (Intel Xeon).", "r²SCAN+rVV10+SOC single point with band energies (14 atoms, 36 k-points, bands at 7 k-points): 7 s on 16 vCPUs (AMD EPYC).", "Together these used 13 vCPU-minutes."]}}